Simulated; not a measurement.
{"formula": "Mg2Rh3Ga2", "space_group": "C2/m", "property": "plasma frequency and Fermi velocity", "method": {"name": "r²SCAN", "program": "The DFT code and BoltzTraP2 26.3.1", "known_error": "In our tests on 28 metals, its plasma frequencies missed the measured ones by 13% in the median and were mostly too high, most of all in the magnets Fe and FeSn, at 1.7 and 2.6 times the measured."}, "notes": ["BoltzTraP2 interpolated the bands from 544 irreducible k-points. The sums over the Fermi surface are at 300 K, without spin–orbit coupling. The plasma frequency is Drude's, unscreened. All electrons are taken to have one mean free path λ, which isn't calculated. Correlations that make electrons heavier are left out."], "values": {"plasma_frequency_eV": 4.84, "rms_fermi_velocity_1e5_m_per_s": 5.85, "resistivity_times_mean_free_path_1e-16_ohm_m2": 12.9, "lowest_plasma_frequency_eV": 4.05, "highest_plasma_frequency_eV": 5.21, "resistivity_times_mean_free_path_along_best_axis_1e-16_ohm_m2": 11.3, "resistivity_times_mean_free_path_along_worst_axis_1e-16_ohm_m2": 16.0}, "structure": {"cell": {"a": 7.556, "b": 4.335, "c": 7.534, "beta": 119.22}, "sites": [["Mg", "4i", 0.3981, 0, 0.1378], ["Rh", "2a", 0, 0, 0], ["Rh", "4i", 0.1997, 0, 0.7151], ["Ga", "4i", 0.176, 0, 0.3763]], "relaxed_in": "r²SCAN", "starting_structure": "a calculated one from the Alexandria database"}, "ground_state": {"method": "r²SCAN", "program": "dft", "energy_above_hull_meV_per_atom": 108, "magnetic_order": "none"}, "notes_on_the_results": {"notes": ["The plasma frequency is 5.21 eV at 20° from a, 5.17 along b and 4.05 at 20° from the normal to the ab plane, with a root mean square of 4.84. On their own k-mesh, these sums have 0.40 states per eV and atom at the Fermi level.", "The resistivity times λ is 11.3 × 10⁻¹⁶ Ω m² at 9° from [10−1], 12.2 along b and 16.0 at 9° from [101], with a harmonic mean of 12.9."]}, "run_times": {"this_property": ["r²SCAN single point with band energies, 3 runs (7 atoms, 405 k-points): from 9 s (bands at 320 k-points) to 14 s (bands at 182 k-points) on 16 vCPUs (Intel Xeon), summing to 33 s.", "BoltzTraP2, band interpolation and Boltzmann transport, 2 runs (7 atoms, 4 bands): 6 s (182 irreducible k-points) and 7 s (544 irreducible k-points) on 4 vCPUs (AMD EPYC).", "Together these used 9.7 vCPU-minutes."]}}